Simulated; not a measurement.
{"series": "The ions of M(CO)3(PH3), in the gas", "what_changes": "the central atom, M", "about": "These values are gathered from the members' own records, and the series may have further members that aren't given here. A pair of members is compared in the methods that have both. The methods disagree on it if two put it in opposite orders, each by more than any stated margin, and it's otherwise too close to tell if one is within that margin. Signs are counted likewise. A percentage is null where the mean size is within the margin. Agreement between methods doesn't show that they're right.", "quantities": [{"quantity": "the vertical ionisation energy, in eV", "methods_and_checks": ["Single points in PySCF, in a triple-zeta basis with diffuse functions (quadruple zeta for CCSD(T)), on ωB97X-D3(BJ) structures, with a shared spin–orbit shift and, unless the value is vertical, zero-point energy. A member may never have been made. The check that follows covers only the members that are marked as within it. On 24 measured vertical ionisation energies of transition metals' compounds (d⁰ and d¹⁰ halides and oxides, metallocenes and two carbonyls), ωB97M-V is off by a mean of 0.22 eV (2.3%), which passes the limit of 5% that was set beforehand, as do its trends."], "members": [{"member": "Mo(CO)3(PH3)", "ωB97M-V": 7.61, "PBE0-D3(BJ)": 7.83, "r²SCAN-D4": 7.9, "B2GP-PLYP-D3(BJ)": 7.98, "CCSD(T)": 7.84}, {"member": "W(CO)3(PH3)", "ωB97M-V": 7.45, "PBE0-D3(BJ)": 7.7, "r²SCAN-D4": 7.74, "B2GP-PLYP-D3(BJ)": 7.79, "CCSD(T)": 7.7}, {"member": "Fe(CO)3(PH3)", "note": "The methods disagree on the spin of Fe(CO)3(PH3): the singlet is lower in B2GP-PLYP-D3(BJ), by up to 1.57 eV. The relaxed Fe(CO)3(PH3) is taken as the triplet in every method. In the reference determinant of CCSD(T), Fe(CO)3(PH3) is a mixture of spins (⟨S²⟩ is 2.31, against 2.00 for a pure triplet), which makes CCSD(T) and B2GP-PLYP-D3(BJ) less sure.", "ωB97M-V": 7.17, "PBE0-D3(BJ)": 7.35, "r²SCAN-D4": 7.78, "B2GP-PLYP-D3(BJ)": 7.32, "CCSD(T)": 7.45}, {"member": "Ru(CO)3(PH3)", "ωB97M-V": 7.63, "PBE0-D3(BJ)": 7.77, "r²SCAN-D4": 7.9, "B2GP-PLYP-D3(BJ)": 8.12, "CCSD(T)": 7.89}, {"member": "Ni(CO)3(PH3)", "note": "ωB97M-V is 0.51 eV from CCSD(T) for this value, so the main value is unsure. CCSD(T) is unsure, since its triples move it by 0.96 eV for this value. Its own record has more doubts.", "ωB97M-V": 7.84, "PBE0-D3(BJ)": 7.96, "r²SCAN-D4": 8.36, "B2GP-PLYP-D3(BJ)": 9.96, "CCSD(T)": 8.35}, {"member": "Pt(CO)3(PH3)", "ωB97M-V": 8.42, "PBE0-D3(BJ)": 8.47, "r²SCAN-D4": 8.49, "B2GP-PLYP-D3(BJ)": 8.58, "CCSD(T)": 8.45}], "agreement": {"margin": 0.05, "all methods": {"on_each_member's_sign": {"agree": 6, "disagree": 0}, "on_each_pair's_order": {"agree": 12, "disagree": 2, "too_close_to_tell": 1}}, "PBE0-D3(BJ) against ωB97M-V": {"on_each_member's_sign": {"agree": 6, "disagree": 0}, "on_each_pair's_order": {"agree": 14, "disagree": 0, "too_close_to_tell": 1}, "mean_difference": 0.16, "mean_absolute_difference_as_percent_of_the_mean_size": 2.1, "mean_absolute_difference_in_changes_between_members_as_percent_of_their_mean_size": 18.0}, "r²SCAN-D4 against ωB97M-V": {"on_each_member's_sign": {"agree": 6, "disagree": 0}, "on_each_pair's_order": {"agree": 13, "disagree": 0, "too_close_to_tell": 2}, "mean_difference": 0.342, "mean_absolute_difference_as_percent_of_the_mean_size": 4.4, "mean_absolute_difference_in_changes_between_members_as_percent_of_their_mean_size": 46.4}, "B2GP-PLYP-D3(BJ) against ωB97M-V": {"on_each_member's_sign": {"agree": 6, "disagree": 0}, "on_each_pair's_order": {"agree": 13, "disagree": 1, "too_close_to_tell": 1}, "mean_difference": 0.605, "mean_absolute_difference_as_percent_of_the_mean_size": 7.9, "mean_absolute_difference_in_changes_between_members_as_percent_of_their_mean_size": 146.1}, "CCSD(T) against ωB97M-V": {"on_each_member's_sign": {"agree": 6, "disagree": 0}, "on_each_pair's_order": {"agree": 14, "disagree": 0, "too_close_to_tell": 1}, "mean_difference": 0.26, "mean_absolute_difference_as_percent_of_the_mean_size": 3.4, "mean_absolute_difference_in_changes_between_members_as_percent_of_their_mean_size": 34.4}}}, {"quantity": "the adiabatic ionisation energy, in eV", "methods_and_checks": ["Single points in PySCF, in a triple-zeta basis with diffuse functions (quadruple zeta for CCSD(T)), on ωB97X-D3(BJ) structures, with a shared spin–orbit shift and, unless the value is vertical, zero-point energy. A member may never have been made. Each ion has the lowest form that any start reached. Other isomers weren't searched for, and may lie lower. The check that follows covers only the members that are marked as within it. On 23 measured adiabatic ionisation energies of transition metals' compounds (small oxides, carbonyls, Cp compounds and three monofluorides), ωB97M-V is off by a mean of 0.22 eV (2.9%), which passes the limit of 5% that was set beforehand, as do its trends."], "members": [{"member": "Mo(CO)3(PH3)", "ωB97M-V": 7.22, "PBE0-D3(BJ)": 7.54, "r²SCAN-D4": 7.67, "B2GP-PLYP-D3(BJ)": 7.71, "CCSD(T)": 7.54}, {"member": "W(CO)3(PH3)", "ωB97M-V": 7.23, "PBE0-D3(BJ)": 7.56, "r²SCAN-D4": 7.67, "B2GP-PLYP-D3(BJ)": 7.66, "CCSD(T)": 7.53}, {"member": "Fe(CO)3(PH3)", "note": "The methods disagree on the spin of Fe(CO)3(PH3): the singlet is lower in B2GP-PLYP-D3(BJ), by up to 1.57 eV. The relaxed Fe(CO)3(PH3) is taken as the triplet in every method. The methods disagree on the spin of Fe(CO)3(PH3)⁺: the quartet is lower in ωB97M-V, by up to 0.10 eV. The relaxed Fe(CO)3(PH3)⁺ is taken as the doublet in every method. Its own record has more doubts.", "ωB97M-V": 6.54, "PBE0-D3(BJ)": 6.74, "r²SCAN-D4": 7.08, "B2GP-PLYP-D3(BJ)": 6.55, "CCSD(T)": 6.86}, {"member": "Ru(CO)3(PH3)", "note": "ωB97M-V is 0.36 eV from CCSD(T) for this value, so the main value is unsure.", "ωB97M-V": 6.65, "PBE0-D3(BJ)": 6.91, "r²SCAN-D4": 7.13, "B2GP-PLYP-D3(BJ)": 7.29, "CCSD(T)": 7.01}, {"member": "Ni(CO)3(PH3)", "note": "ωB97M-V is 0.79 eV from CCSD(T) for this value, so the main value is unsure. CCSD(T) is unsure, since its triples move it by 1.20 eV for this value. Its own record has more doubts.", "ωB97M-V": 7.22, "PBE0-D3(BJ)": 7.48, "r²SCAN-D4": 8.2, "B2GP-PLYP-D3(BJ)": 9.61, "CCSD(T)": 8.01}, {"member": "Pt(CO)3(PH3)", "ωB97M-V": 7.68, "PBE0-D3(BJ)": 7.72, "r²SCAN-D4": 7.83, "B2GP-PLYP-D3(BJ)": 7.88, "CCSD(T)": 7.73}], "agreement": {"margin": 0.05, "all methods": {"on_each_member's_sign": {"agree": 6, "disagree": 0}, "on_each_pair's_order": {"agree": 10, "disagree": 3, "too_close_to_tell": 2}}, "PBE0-D3(BJ) against ωB97M-V": {"on_each_member's_sign": {"agree": 6, "disagree": 0}, "on_each_pair's_order": {"agree": 12, "disagree": 0, "too_close_to_tell": 3}, "mean_difference": 0.235, "mean_absolute_difference_as_percent_of_the_mean_size": 3.3, "mean_absolute_difference_in_changes_between_members_as_percent_of_their_mean_size": 24.3}, "r²SCAN-D4 against ωB97M-V": {"on_each_member's_sign": {"agree": 6, "disagree": 0}, "on_each_pair's_order": {"agree": 10, "disagree": 1, "too_close_to_tell": 4}, "mean_difference": 0.507, "mean_absolute_difference_as_percent_of_the_mean_size": 7.1, "mean_absolute_difference_in_changes_between_members_as_percent_of_their_mean_size": 60.2}, "B2GP-PLYP-D3(BJ) against ωB97M-V": {"on_each_member's_sign": {"agree": 6, "disagree": 0}, "on_each_pair's_order": {"agree": 11, "disagree": 1, "too_close_to_tell": 3}, "mean_difference": 0.693, "mean_absolute_difference_as_percent_of_the_mean_size": 9.8, "mean_absolute_difference_in_changes_between_members_as_percent_of_their_mean_size": 178.5}, "CCSD(T) against ωB97M-V": {"on_each_member's_sign": {"agree": 6, "disagree": 0}, "on_each_pair's_order": {"agree": 11, "disagree": 1, "too_close_to_tell": 3}, "mean_difference": 0.357, "mean_absolute_difference_as_percent_of_the_mean_size": 5.0, "mean_absolute_difference_in_changes_between_members_as_percent_of_their_mean_size": 52.2}}}, {"quantity": "the adiabatic electron affinity, in eV", "methods_and_checks": ["Single points in PySCF, in a triple-zeta basis with diffuse functions (quadruple zeta for CCSD(T)), on ωB97X-D3(BJ) structures, with a shared spin–orbit shift and, unless the value is vertical, zero-point energy. A member may never have been made. Each ion has the lowest form that any start reached. Other isomers weren't searched for, and may lie lower. The check that follows covers only the members that are marked as within it. On 36 measured adiabatic electron affinities of transition metals' compounds (mostly oxides and carbonyls, with only two halides), ωB97M-V is off by a mean of 0.20 eV (9.8%), which passes the limit of 12% that was set beforehand, as do its trends."], "members": [{"member": "Mo(CO)3(PH3)", "ωB97M-V": 1.05, "PBE0-D3(BJ)": 1.23, "r²SCAN-D4": 1.35, "B2GP-PLYP-D3(BJ)": 1.26, "CCSD(T)": 1.25}, {"member": "W(CO)3(PH3)", "ωB97M-V": 1.41, "PBE0-D3(BJ)": 1.56, "r²SCAN-D4": 1.66, "B2GP-PLYP-D3(BJ)": 1.54, "CCSD(T)": 1.56}, {"member": "Fe(CO)3(PH3)", "note": "The methods disagree on the spin of Fe(CO)3(PH3): the singlet is lower in B2GP-PLYP-D3(BJ), by up to 1.57 eV. The relaxed Fe(CO)3(PH3) is taken as the triplet in every method. ωB97M-V is 0.50 eV from CCSD(T) for this value, so the main value is unsure. Its own record has more doubts.", "ωB97M-V": 1.32, "PBE0-D3(BJ)": 1.57, "r²SCAN-D4": 1.96, "B2GP-PLYP-D3(BJ)": 3.56, "CCSD(T)": 1.83}, {"member": "Ru(CO)3(PH3)", "ωB97M-V": 1.33, "PBE0-D3(BJ)": 1.47, "r²SCAN-D4": 1.63, "B2GP-PLYP-D3(BJ)": 1.51, "CCSD(T)": 1.38}, {"member": "Ni(CO)3(PH3)", "note": "Ni(CO)3(PH3)⁻ has 1 stretched or broken Ni–P bond (3.44 Å). Without the long bond, its pieces are C3NiO3 (Hirshfeld charge -0.94) and PH3 (Hirshfeld charge -0.06). So this value isn't comparable with an intact ion's. In the reference determinant of B2GP-PLYP-D3(BJ), Ni(CO)3(PH3)⁻ is a mixture of spins (⟨S²⟩ is 0.98, against 0.75 for a pure doublet), which makes B2GP-PLYP-D3(BJ) less sure.", "ωB97M-V": 0.17, "PBE0-D3(BJ)": 0.38, "r²SCAN-D4": 0.5, "B2GP-PLYP-D3(BJ)": -0.42, "CCSD(T)": 0.08}, {"member": "Pt(CO)3(PH3)", "note": "Pt(CO)3(PH3)⁻ has 1 stretched or broken Pt–P bond (4.24 Å). Without the long bond, its pieces are C3O3Pt (Hirshfeld charge -0.92) and PH3 (Hirshfeld charge -0.07). So this value isn't comparable with an intact ion's.", "ωB97M-V": 0.65, "PBE0-D3(BJ)": 0.9, "r²SCAN-D4": 1.08, "B2GP-PLYP-D3(BJ)": 0.69, "CCSD(T)": 0.75}], "agreement": {"margin": 0.05, "all methods": {"on_each_member's_sign": {"agree": 5, "disagree": 1}, "on_each_pair's_order": {"agree": 12, "disagree": 1, "too_close_to_tell": 2}}, "PBE0-D3(BJ) against ωB97M-V": {"on_each_member's_sign": {"agree": 6, "disagree": 0}, "on_each_pair's_order": {"agree": 13, "disagree": 0, "too_close_to_tell": 2}, "mean_difference": 0.197, "mean_absolute_difference_as_percent_of_the_mean_size": 19.9, "mean_absolute_difference_in_changes_between_members_as_percent_of_their_mean_size": 10.3}, "r²SCAN-D4 against ωB97M-V": {"on_each_member's_sign": {"agree": 6, "disagree": 0}, "on_each_pair's_order": {"agree": 12, "disagree": 1, "too_close_to_tell": 2}, "mean_difference": 0.375, "mean_absolute_difference_as_percent_of_the_mean_size": 37.9, "mean_absolute_difference_in_changes_between_members_as_percent_of_their_mean_size": 27.8}, "B2GP-PLYP-D3(BJ) against ωB97M-V": {"on_each_member's_sign": {"agree": 5, "disagree": 1}, "on_each_pair's_order": {"agree": 12, "disagree": 1, "too_close_to_tell": 2}, "mean_difference": 0.368, "mean_absolute_difference_as_percent_of_the_mean_size": 57.2, "mean_absolute_difference_in_changes_between_members_as_percent_of_their_mean_size": 172.9}, "CCSD(T) against ωB97M-V": {"on_each_member's_sign": {"agree": 6, "disagree": 0}, "on_each_pair's_order": {"agree": 13, "disagree": 1, "too_close_to_tell": 1}, "mean_difference": 0.153, "mean_absolute_difference_as_percent_of_the_mean_size": 18.5, "mean_absolute_difference_in_changes_between_members_as_percent_of_their_mean_size": 41.1}}}, {"quantity": "the peak of the total cross section for ionisation by electrons, in Å²", "methods_and_checks": ["The binary-encounter-Bethe (BEB) model, on PySCF's Hartree–Fock orbitals with its threshold moved to DFT's ionisation energy, or on G₀W₀'s levels from ωB97X-D3(BJ). Both have core potentials beyond Ne. On 1 measured peak cross section of a transition metal's compound, BEB on Hartree–Fock's levels is off by 0.30 Å² (2.0%), but that is too few to judge."], "members": [{"member": "Mo(CO)3(PH3)", "BEB on Hartree–Fock's levels": 18.3, "BEB on G₀W₀'s levels": 21.2}, {"member": "W(CO)3(PH3)", "BEB on Hartree–Fock's levels": 18.6, "BEB on G₀W₀'s levels": 21.6}, {"member": "Fe(CO)3(PH3)", "note": "The methods disagree on the spin of Fe(CO)3(PH3): the singlet is lower in B2GP-PLYP-D3(BJ), by up to 1.57 eV. The relaxed Fe(CO)3(PH3) is taken as the triplet in every method. In the reference determinant of CCSD(T), Fe(CO)3(PH3) is a mixture of spins (⟨S²⟩ is 2.31, against 2.00 for a pure triplet), which makes CCSD(T) and B2GP-PLYP-D3(BJ) less sure.", "BEB on Hartree–Fock's levels": 14.7, "BEB on G₀W₀'s levels": 18.4}, {"member": "Ru(CO)3(PH3)", "BEB on Hartree–Fock's levels": 17.7, "BEB on G₀W₀'s levels": 20.8}, {"member": "Ni(CO)3(PH3)", "BEB on Hartree–Fock's levels": 14.5, "BEB on G₀W₀'s levels": 17.6}, {"member": "Pt(CO)3(PH3)", "BEB on Hartree–Fock's levels": 17.5, "BEB on G₀W₀'s levels": 20.7}], "agreement": {"BEB on G₀W₀'s levels against BEB on Hartree–Fock's levels": {"on_each_member's_sign": {"agree": 6, "disagree": 0}, "on_each_pair's_order": {"agree": 15, "disagree": 0}, "mean_difference": 3.17, "mean_absolute_difference_as_percent_of_the_mean_size": 18.8, "mean_absolute_difference_in_changes_between_members_as_percent_of_their_mean_size": 14.6}}}, {"quantity": "the mean static electronic polarisability, in Å³", "methods_and_checks": ["ωB97M-V without its VV10 term, in PySCF, with all electrons in x2c-TZVPPall and diffuse functions. The polarisability is the electronic part alone, from the dipole in small static fields. The check that follows covers only the members that are marked as within it. On 16 measured polarisabilities (of hydrides, halides, three metallocenes and OsO4), ωB97M-V is off by a mean of 0.31 Å³ (3.6%), which passes the limit of 6% that was set beforehand, as do its trends."], "members": [{"member": "Mo(CO)3(PH3)", "ωB97M-V": 17.9}, {"member": "W(CO)3(PH3)", "ωB97M-V": 18.7}, {"member": "Fe(CO)3(PH3)", "note": "The methods disagree on the spin of Fe(CO)3(PH3): the singlet is lower in B2GP-PLYP-D3(BJ), by up to 1.57 eV. The relaxed Fe(CO)3(PH3) is taken as the triplet in every method. In the reference determinant of CCSD(T), Fe(CO)3(PH3) is a mixture of spins (⟨S²⟩ is 2.31, against 2.00 for a pure triplet), which makes CCSD(T) and B2GP-PLYP-D3(BJ) less sure.", "ωB97M-V": 16.4}, {"member": "Ru(CO)3(PH3)", "ωB97M-V": 17.2}, {"member": "Ni(CO)3(PH3)", "ωB97M-V": 15.1}, {"member": "Pt(CO)3(PH3)", "ωB97M-V": 16.6}]}]}